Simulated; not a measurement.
{"formula": "LiSrAs", "space_group": "Pnma", "property": "spin–orbit splittings at the band edges", "method": {"name": "r²SCAN with spin–orbit coupling", "program": "dft", "known_error": "In our tests on 11 semiconductors with no atom heavier than tellurium, r²SCAN's split-off energies were typically 5% under the measured ones (in Carrier and Wei, arXiv:cond-mat/0403409), while its gaps are usually too narrow, and its spin splittings have had only one test against measurement (Sakano et al., arXiv:1205.3005)."}, "notes": ["The bands, and so the gap, were made self-consistent with spin–orbit coupling, with no atom moved.", "The crystal has an inversion, which with time reversal keeps every level twofold, so no band's spins are split.", "The remaining notes are on the crystal's structure and ground state.", "The gap in r²SCAN is typically 20 to 30% too narrow, by our tests."], "values": {"r²SCAN_gap_without_the_coupling_eV": 1.5, "r²SCAN_gap_with_the_coupling_eV": 1.44, "valence_top_at": "Γ", "conduction_bottom_at": "Γ", "valence_split_off_energy_eV": 0.27, "valence_spin_splitting_meV": 0, "valence_spin_splitting_coefficient_α_eV_Å": 0, "conduction_spin_splitting_meV": 0, "conduction_spin_splitting_coefficient_α_eV_Å": 0}, "structure": {"cell": {"a": 7.632, "b": 4.512, "c": 8.086}, "sites": [["Li", "4c", 0.1533, 0.25, 0.0702], ["Sr", "4c", 0.0078, 0.25, 0.7036], ["As", "4c", 0.2764, 0.25, 0.4048]], "relaxed_in": "r²SCAN", "starting_structure": "a measured one from the Crystallography Open Database"}, "ground_state": {"method": "r²SCAN", "program": "dft", "energy_above_hull_meV_per_atom": 0, "magnetic_order": "none"}, "notes_on_the_results": {"notes": ["Without the coupling, the valence edge at Γ has three levels within 106 meV. With it, the second pair of levels there lies 78 meV lower than the first, and the third 319 meV lower. That fits one threefold level which the crystal field has split, with a split-off energy of 269 meV, though the levels' orbitals weren't examined.", "Without the coupling, the conduction edge isn't a threefold level that lies clear of the other bands, so it gets no split-off energy."]}, "run_times": {"this_property": ["r²SCAN+SOC single point with band energies (12 atoms, 45 k-points, with a search for the band edges over many further k-points): 8 s on 16 vCPUs (AMD EPYC)."]}}